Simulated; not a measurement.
{"material": "amorphous Ga₀.₈Sn₀.₂O₁.₆ on GaN", "family": "amorphous insulators on GaN and silicon carbide", "design": {"channel": "GaN", "host": "Ga", "guest": "Sn", "share": 0.2, "nitrogen": 0}, "what": "one cell of amorphous Ga₀.₈Sn₀.₂O₁.₆", "formula": "Ga36Sn9O72", "method": "Quenched from the melt with the learned potential PET-MAD, which also gave the vibrations, and relaxed with its cell in r²SCAN (our DFT code). The gap with vibrations is from one snapshot, so its difference from the gap at rest is noisy. A gap is at Γ. It passes over one filled level for every 20 anions, and up to as many empty ones that are spread over fewer than ten atoms. The optical permittivity is from r²SCAN in VASP.", "check_against_measurements": {"summary": "Barriers for holes were compared with 18 photoemission values from three groups, mostly of simple oxides on GaN. A change of insulator within one group's values was 0.63 eV off, against 1.03 eV for predicting no change, but among the metal oxides alone it was hardly better than predicting no change. Barriers for electrons failed the same check (1.6 eV off, no better than no change), and oxynitrides, the interface's own dipole and the other properties are unchecked.", "properties": {"barrier for holes": {"bar": "missed, with an error in a change of 0.63 eV, where 0.5 was allowed and predicting no change gives 1.03", "least_change_taken_as_resolved": "0.65 eV"}}, "failed": {"barrier for electrons": "an error in a change of 1.63 eV, against a bar of 0.50 and 1.60 for predicting no change"}}, "known_limit": "Against 12 measured cases on GaN and SiC, ten of this method's conduction edges were within about 0.8 eV, as often high as low. MgO's was about 3 eV too low, and that of an oxide of Al and Ti 1.5 eV too high. So a change in the barrier for electrons between insulators was no better than predicting none.", "caveats": ["By our own rule, a cell is partly crystallised if its cations' strongest Bragg peak is over half a perfect crystal's. Glassy ones have 0.15 to 0.4 of it, and some lie between.", "The hybrid's gaps of these glasses can miss those of real films by about 2 eV either way. Silica's is 9.9 eV against a measured 8.9 (Afanas'ev and Stesmans, 2000), and MgO's barriers on GaN are 2.3 eV for holes and 0.1 for electrons, against a measured 1.2 and 2.8 (Supardan and colleagues, 2019)."], "quench_ps": 15.0, "partly_crystallised": false, "density_g_cm3": 5.066, "optical_permittivity_zz": 3.379, "gap_ev": {"r2scan": 2.35, "hse06": 3.441, "dielectric_dependent_pbe0": 4.63, "dielectric_dependent_pbe0_with_vibrations": 4.347}, "cations": {"Ga": {"anions_around": 4.417, "median_bond_angstrom": 1.885}, "Sn": {"anions_around": 5.444, "median_bond_angstrom": 2.056}}, "largest_force_left_ev_angstrom": 0.038, "structure_from_learned_potential": {"lattice_angstrom": [[11.605, 0.0, 0.0], [0.0, 11.605, 0.0], [0.0, 0.0, 11.605]], "sites_fractional": [["O", 0.3685, 0.2371, 0.2917], ["O", 0.6701, 0.2835, 0.7031], ["O", 0.5192, 0.33, 0.8682], ["O", 0.6689, 0.3929, 0.0627], ["O", 0.9844, 0.4242, 0.3364], ["O", 0.9268, 0.2062, 0.2395], ["O", 0.7099, 0.826, 0.8209], ["Ga", 0.6071, 0.1391, 0.734], ["O", 0.6515, 0.5461, 0.882], ["O", 0.6112, 0.6113, 0.4441], ["O", 0.7674, 0.4572, 0.2969], ["O", 0.9837, 0.95, 0.388], ["O", 0.8966, 0.388, 0.1142], ["O", 0.8261, 0.036, 0.9648], ["Ga", 0.4289, 0.9787, 0.5346], ["O", 0.7576, 0.0771, 0.7012], ["Ga", 0.6671, 0.5554, 0.0511], ["Ga", 0.9913, 0.0663, 0.2766], ["O", 0.0191, 0.4513, 0.6044], ["Sn", 0.7622, 0.3111, 0.1983], ["O", 0.3756, 0.0219, 0.9226], ["Ga", 0.2829, 0.3071, 0.0856], ["Sn", 0.7655, 0.009, 0.1276], ["Ga", 0.9144, 0.4311, 0.4807], ["Ga", 0.2454, 0.7723, 0.661], ["O", 0.2476, 0.1529, 0.1059], ["Ga", 0.9309, 0.4955, 0.7387], ["O", 0.5361, 0.0818, 0.3603], ["O", 0.6002, 0.6697, 0.6557], ["Ga", 0.0111, 0.2948, 0.8615], ["Ga", 0.5298, 0.3312, 0.0248], ["Ga", 0.8562, 0.8557, 0.379], ["O", 0.3632, 0.9648, 0.1847], ["O", 0.9901, 0.1749, 0.7537], ["Sn", 0.0805, 0.0204, 0.7454], ["Sn", 0.3662, 0.3872, 0.8083], ["Ga", 0.2703, 0.6927, 0.4292], ["O", 0.3451, 0.6912, 0.0975], ["O", 0.759, 0.8384, 0.0966], ["O", 0.1722, 0.7025, 0.9119], ["Ga", 0.6052, 0.8069, 0.1203], ["O", 0.3166, 0.0156, 0.431], ["Ga", 0.9747, 0.9735, 0.9887], ["O", 0.2765, 0.3602, 0.6711], ["O", 0.6021, 0.3234, 0.2799], ["Ga", 0.3608, 0.3677, 0.3852], ["O", 0.1132, 0.01, 0.9278], ["O", 0.7829, 0.8097, 0.5065], ["O", 0.4264, 0.7447, 0.8364], ["Ga", 0.3661, 0.0141, 0.7633], ["Ga", 0.5273, 0.1888, 0.2492], ["Ga", 0.4963, 0.554, 0.5711], ["Ga", 0.1504, 0.5713, 0.8243], ["O", 0.211, 0.6087, 0.6718], ["O", 0.0473, 0.5844, 0.1865], ["O", 0.6095, 0.0662, 0.8729], ["O", 0.0759, 0.4334, 0.8251], ["Ga", 0.7739, 0.9685, 0.8256], ["O", 0.4892, 0.19, 0.0868], ["O", 0.9891, 0.6352, 0.7918], ["Ga", 0.2348, 0.1166, 0.9454], ["Ga", 0.0298, 0.7787, 0.8475], ["O", 0.3179, 0.4954, 0.282], ["O", 0.0812, 0.0431, 0.5794], ["O", 0.8119, 0.6033, 0.1055], ["O", 0.3029, 0.5261, 0.8876], ["Ga", 0.5115, 0.7375, 0.4062], ["Ga", 0.8995, 0.5162, 0.2175], ["O", 0.4036, 0.4153, 0.083], ["O", 0.5398, 0.8795, 0.4792], ["O", 0.4975, 0.468, 0.702], ["O", 0.1432, 0.0859, 0.3167], ["O", 0.2347, 0.1014, 0.7728], ["Sn", 0.7489, 0.6525, 0.5622], ["O", 0.9806, 0.8079, 0.001], ["Ga", 0.3126, 0.8212, 0.2005], ["O", 0.2834, 0.2786, 0.9259], ["Ga", 0.3272, 0.6805, 0.9373], ["O", 0.5614, 0.5612, 0.2013], ["O", 0.697, 0.1585, 0.1681], ["Sn", 0.1512, 0.9659, 0.4499], ["O", 0.1677, 0.8319, 0.2645], ["O", 0.3549, 0.8946, 0.6584], ["O", 0.1951, 0.807, 0.5098], ["Sn", 0.5931, 0.7067, 0.8297], ["O", 0.9392, 0.9247, 0.809], ["Ga", 0.2906, 0.0893, 0.2534], ["O", 0.5886, 0.9653, 0.098], ["O", 0.5871, 0.8055, 0.2764], ["Ga", 0.8813, 0.745, 0.104], ["O", 0.3761, 0.729, 0.317], ["Ga", 0.0665, 0.716, 0.2767], ["O", 0.9424, 0.9895, 0.1473], ["O", 0.8517, 0.2919, 0.5196], ["O", 0.3953, 0.6681, 0.5254], ["O", 0.8699, 0.3546, 0.8031], ["O", 0.1364, 0.6218, 0.3914], ["O", 0.7758, 0.518, 0.6805], ["Ga", 0.5105, 0.0569, 0.9961], ["Ga", 0.6076, 0.4782, 0.3347], ["Ga", 0.6103, 0.949, 0.3497], ["Ga", 0.4072, 0.557, 0.1669], ["O", 0.2155, 0.3997, 0.4492], ["Ga", 0.1776, 0.4559, 0.5999], ["O", 0.9131, 0.7521, 0.2666], ["O", 0.4878, 0.4364, 0.4486], ["Sn", 0.1437, 0.4721, 0.3001], ["O", 0.0453, 0.2221, 0.9921], ["O", 0.8658, 0.5798, 0.4672], ["O", 0.7622, 0.9666, 0.3061], ["Sn", 0.8409, 0.232, 0.6756], ["Ga", 0.0163, 0.2846, 0.1311], ["O", 0.154, 0.359, 0.1683], ["O", 0.1348, 0.8487, 0.744], ["Ga", 0.6455, 0.4325, 0.7647], ["O", 0.5812, 0.6937, 0.0168], ["O", 0.4772, 0.0794, 0.6597]]}, "structure_after_r2scan": {"lattice_angstrom": [[11.834, -0.143, 0.2], [-0.143, 11.473, 0.221], [0.2, 0.221, 11.43]], "sites_fractional": [["O", 0.3742, 0.2199, 0.3009], ["O", 0.6757, 0.2882, 0.7212], ["O", 0.5192, 0.3381, 0.8771], ["O", 0.6638, 0.3872, 0.0767], ["O", 0.9751, 0.4326, 0.3374], ["O", 0.9274, 0.2045, 0.2432], ["O", 0.722, 0.8306, 0.8572], ["Ga", 0.6063, 0.1378, 0.7405], ["O", 0.6505, 0.5497, 0.8921], ["O", 0.5967, 0.5894, 0.4587], ["O", 0.764, 0.4592, 0.3025], ["O", 0.9885, 0.941, 0.3874], ["O", 0.8922, 0.3881, 0.1146], ["O", 0.8292, 0.0473, 0.962], ["Ga", 0.4382, 0.9867, 0.5107], ["O", 0.7577, 0.0822, 0.7044], ["Ga", 0.6635, 0.5516, 0.0607], ["Ga", 0.9932, 0.0635, 0.2724], ["O", 0.0109, 0.4746, 0.598], ["Sn", 0.7617, 0.3084, 0.2111], ["O", 0.3712, 0.0237, 0.916], ["Ga", 0.273, 0.3131, 0.0757], ["Sn", 0.7637, 0.0116, 0.1269], ["Ga", 0.9033, 0.4503, 0.4808], ["Ga", 0.2391, 0.7815, 0.6545], ["O", 0.2496, 0.155, 0.0968], ["Ga", 0.9163, 0.5155, 0.7274], ["O", 0.5491, 0.0547, 0.3849], ["O", 0.6128, 0.7095, 0.6718], ["Ga", 0.0275, 0.3027, 0.8434], ["Ga", 0.5287, 0.3218, 0.0362], ["Ga", 0.8633, 0.8483, 0.3653], ["O", 0.3711, 0.968, 0.1609], ["O", 0.9923, 0.1819, 0.7434], ["Sn", 0.0852, 0.0292, 0.7375], ["Sn", 0.375, 0.3999, 0.8102], ["Ga", 0.2645, 0.6882, 0.4251], ["O", 0.3425, 0.6847, 0.0975], ["O", 0.762, 0.8387, 0.1072], ["O", 0.1758, 0.7054, 0.9087], ["Ga", 0.6103, 0.8028, 0.1346], ["O", 0.3185, 0.0056, 0.4092], ["Ga", 0.9734, 0.98, 0.9826], ["O", 0.3172, 0.4093, 0.6451], ["O", 0.6117, 0.3044, 0.3091], ["Ga", 0.3397, 0.3498, 0.3835], ["O", 0.1119, 0.0211, 0.9213], ["O", 0.7546, 0.8172, 0.4788], ["O", 0.4379, 0.7615, 0.8493], ["Ga", 0.3688, 0.018, 0.7528], ["Ga", 0.5347, 0.1707, 0.2697], ["Ga", 0.4418, 0.5043, 0.5685], ["Ga", 0.1547, 0.5715, 0.8233], ["O", 0.2041, 0.6201, 0.6696], ["O", 0.0508, 0.5806, 0.1736], ["O", 0.5986, 0.0712, 0.8849], ["O", 0.1279, 0.4167, 0.7818], ["Ga", 0.7832, 0.9723, 0.8271], ["O", 0.4914, 0.1784, 0.1046], ["O", 0.9939, 0.6225, 0.8123], ["Ga", 0.2401, 0.1179, 0.9359], ["Ga", 0.0356, 0.7772, 0.8505], ["O", 0.3087, 0.485, 0.2824], ["O", 0.093, 0.0523, 0.5682], ["O", 0.8097, 0.6015, 0.1017], ["O", 0.3035, 0.5321, 0.8887], ["Ga", 0.5017, 0.7199, 0.4131], ["Ga", 0.8986, 0.5184, 0.2124], ["O", 0.4013, 0.4102, 0.0831], ["O", 0.5256, 0.8563, 0.4935], ["O", 0.5082, 0.4852, 0.7086], ["O", 0.1444, 0.084, 0.3039], ["O", 0.2404, 0.1094, 0.7603], ["Sn", 0.7243, 0.6558, 0.5599], ["O", 0.984, 0.8114, 0.9997], ["Ga", 0.3201, 0.8207, 0.191], ["O", 0.2846, 0.2841, 0.9145], ["Ga", 0.3279, 0.6866, 0.9357], ["O", 0.554, 0.5466, 0.2113], ["O", 0.6964, 0.1566, 0.1757], ["Sn", 0.1536, 0.9649, 0.4411], ["O", 0.1733, 0.8353, 0.2444], ["O", 0.3458, 0.9046, 0.6458], ["O", 0.1914, 0.8043, 0.5013], ["Sn", 0.5991, 0.7171, 0.8432], ["O", 0.942, 0.9328, 0.8068], ["Ga", 0.2946, 0.0853, 0.2417], ["O", 0.5926, 0.9596, 0.1025], ["O", 0.5994, 0.789, 0.293], ["Ga", 0.8777, 0.7449, 0.0989], ["O", 0.3754, 0.731, 0.3139], ["Ga", 0.0742, 0.7157, 0.2546], ["O", 0.9416, 0.9946, 0.1422], ["O", 0.8458, 0.3061, 0.5253], ["O", 0.3827, 0.6432, 0.5173], ["O", 0.8895, 0.3679, 0.8029], ["O", 0.1339, 0.6222, 0.3792], ["O", 0.7664, 0.5234, 0.6844], ["Ga", 0.4953, 0.0441, 0.0114], ["Ga", 0.6022, 0.4643, 0.3458], ["Ga", 0.6395, 0.9186, 0.3879], ["Ga", 0.4063, 0.551, 0.1683], ["O", 0.1975, 0.3871, 0.4546], ["Ga", 0.1671, 0.4534, 0.6118], ["O", 0.9215, 0.7448, 0.2587], ["O", 0.468, 0.409, 0.4451], ["Sn", 0.1365, 0.468, 0.3007], ["O", 0.0531, 0.2397, 0.984], ["O", 0.8562, 0.6012, 0.473], ["O", 0.772, 0.9682, 0.3051], ["Sn", 0.8399, 0.242, 0.6841], ["Ga", 0.0104, 0.2879, 0.1253], ["O", 0.1483, 0.3555, 0.1688], ["O", 0.1279, 0.8545, 0.737], ["Ga", 0.6426, 0.4372, 0.7768], ["O", 0.5812, 0.6916, 0.032], ["O", 0.4856, 0.083, 0.6517]]}, "run_times": ["r²SCAN and HSE06 on the channel's crystal in our DFT code (4 atoms): 11 s on 16 vCPUs (Intel Xeon).", "melt, quench and vibrations of the glass with PET-MAD, 6 runs (117 atoms): 2,495 to 3,438 s each on 4 vCPUs (AMD EPYC).", "r²SCAN relaxation of the glass in our DFT code, 6 runs (117 atoms): 201 to 480 s each on 16 vCPUs (AMD EPYC, Intel Xeon).", "levels of the glass in our DFT code, once with HSE06 and twice with dielectric-dependent PBE0, 6 runs (117 atoms): 393 to 730 s each on 16 vCPUs (AMD EPYC, Intel Xeon).", "melt and quench of the insulator on the channel with PET-MAD, 10 runs (307 atoms): 1,195 to 2,405 s each on 16 vCPUs (AMD EPYC, Intel Xeon).", "r²SCAN relaxation of the stack in our DFT code, 10 runs (397 atoms): 407 to 782 s each on 16 vCPUs (AMD EPYC, Intel Xeon)."]}